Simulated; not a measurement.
{"formula": "Cu6Au5Zn", "space_group": "Immm", "property": "relaxed structure and formation energy", "method": {"name": "r²SCAN", "program": "our DFT code", "known_error": "On alloys and other crystals with few anions or none in our tests, it missed measured formation enthalpies by 0.05 eV per atom and volumes by 1.5% on average. Its competing phases and elements may have used any of our builds. Put on one zero, their energies agreed within 0.13 meV per atom in nine of ten, but about one magnetic run in fifty ended in another state."}, "notes": ["A learned potential took the relaxation's first steps, and DFT finished it. No distortion of lower symmetry was looked for, except any that an order of spins or orbitals brings, so the crystal may be unstable against one.", "The values with spin–orbit coupling rest on a further run, with no atom moved. All the others leave it out. In our tests on six compounds, our DFT code and VASP differed by 0.01 eV per atom on average in the coupling's effect on the formation energy.", "The hull is built from a list of measured and predicted phases of these elements, in the same method. Most of those were relaxed by a learned potential and then loosely by DFT, which in a few left the potential's cell as it was.", "In our tests the cohesive energies of 22 transition metals missed by 0.4 eV per atom on average, and a compound carries its elements' errors in proportion.", "The states at the Fermi level are averaged over about 0.1 eV.", "A label such as Cu1 counts that element's sites, in the structure's order.", "The formation energy is relative to fcc Cu, fcc Au and hcp Zn.", "Our list of phases has no other structure of this formula, so none was compared."], "values": {"formation_energy_eV_per_atom": -0.068, "energy_above_hull_meV_per_atom": 15, "cohesive_energy_eV_per_atom": 3.56, "band_gap_eV": 0.0, "states_at_fermi_level_per_eV_per_atom": 0.27, "unenhanced_sommerfeld_coefficient_mJ_per_K2_per_mol_of_atoms": 0.64, "density_g_per_cm3": 13.9, "volume_Å3_per_atom": 14.25, "magnetic_order": "none", "formation_energy_with_spin_orbit_eV_per_atom": -0.08, "band_gap_with_spin_orbit_eV": 0.0, "states_at_fermi_level_with_spin_orbit_per_eV_per_atom": 0.28, "dimensions_of_bonding": 3, "is_polar": false, "nearest_neighbours_Å": {"Cu–Au": 2.62, "Cu–Zn": 2.67}, "neighbours": {"Cu1": "6 Au (2 at 2.62, 2 at 2.67 and 2 at 2.71 Å), 2 Zn at 2.69 Å and 4 Cu at 2.79 Å [cuboctahedron]", "Cu2": "1 Zn at 2.67 Å, 7 Au (1 at 2.67, 5 at 2.68 and 1 at 2.78 Å) and 4 Cu (2 at 2.79 and 2 at 2.84 Å) [cuboctahedron]", "Au1": "8 Cu (4 at 2.67 and 4 at 2.68 Å) and 4 Au at 2.83 Å [cuboctahedron]", "Au2": "8 Cu (2 at 2.67, 4 at 2.68 and 2 at 2.71 Å) and 4 Au (2 at 2.83 and 2 at 2.86 Å) [cuboctahedron]", "Au3": "8 Cu (2 at 2.62, 4 at 2.68 and 2 at 2.78 Å), 2 Zn at 2.74 Å and 2 Au at 2.86 Å [cuboctahedron]", "Zn": "8 Cu (4 at 2.67 and 4 at 2.69 Å) and 4 Au at 2.74 Å [cuboctahedron]"}, "shortest_distances_of_other_pairs_Å": {"Zn–Zn": 3.96}, "lowest_mixture_of_other_formulas": [{"formula": "Cu3Au", "space_group": "Pm-3m", "share_of_atoms": 0.333, "formation_energy_eV_per_atom": -0.041, "structure_is_from": "the Materials Project"}, {"formula": "CuAu", "space_group": "P4/mmm", "share_of_atoms": 0.333, "formation_energy_eV_per_atom": -0.055, "structure_is_from": "the Materials Project"}, {"formula": "CuAu2Zn", "space_group": "Fm-3m", "share_of_atoms": 0.333, "formation_energy_eV_per_atom": -0.153, "structure_is_from": "the Materials Project"}], "energy_above_that_mixture_meV_per_atom": 15}, "structure": {"cell": {"a": 3.96, "b": 7.229, "c": 11.945}, "sites": [["Cu", "4g", 0, 0.2485, 0], ["Cu", "8l", 0, 0.2495, 0.335], ["Au", "2b", 0, 0.5, 0.5], ["Au", "4i", 0, 0, 0.1698], ["Au", "4j", 0.5, 0, 0.342], ["Zn", "2c", 0.5, 0.5, 0]], "relaxed_in": "r²SCAN", "before_relaxation": {"source": "a calculated one from the Alexandria database", "space_group": "Immm", "cell": {"a": 4.02, "b": 7.345, "c": 12.043}, "sites": [["Cu", "4g", 0, 0.2488, 0], ["Cu", "8l", 0, 0.2497, 0.3347], ["Au", "2b", 0, 0.5, 0.5], ["Au", "4i", 0, 0, 0.1694], ["Au", "4j", 0.5, 0, 0.3414], ["Zn", "2c", 0.5, 0.5, 0]]}}, "notes_on_the_results": {"notes": ["The relaxed crystal is itself among the listed phases, one from Alexandria.", "No lower state came from starting with parallel spins."]}, "run_times": {"relaxation_and_ground_state": ["The learned potential PET-MAD, first guess at the structure, which DFT may not use (12 atoms): 12 s on 4 vCPUs (Intel Xeon).", "Our DFT code, r²SCAN single point, 4 runs (12 atoms): from 12 s (189 k-points, light settings) to 23 s (189 k-points, spin-polarised, light settings) on 4 vCPUs (AMD EPYC), summing to 73 s.", "Our DFT code, r²SCAN single point (12 atoms, 540 k-points): 11 s on 16 vCPUs (AMD EPYC).", "Our DFT code, r²SCAN relaxation, 2 runs (12 atoms, 5 steps): 12 s (288 k-points) and 12 s (540 k-points) on 16 vCPUs (AMD EPYC).", "Our DFT code, r²SCAN single point with band energies (12 atoms, 300 k-points, bands at 192 k-points): 15 s on 16 vCPUs (AMD EPYC).", "Our DFT code, r²SCAN single point with density of states (12 atoms, 135 k-points, 1,080-point k-mesh for the density of states): 13 s on 16 vCPUs (AMD EPYC).", "Our DFT code, r²SCAN+SOC single point with density of states (12 atoms, 135 k-points, 1,080-point k-mesh for the density of states): 40 s on 16 vCPUs (AMD EPYC).", "Together these used 33 vCPU-minutes."]}}